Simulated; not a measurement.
{"formula": "Ti4ZnGa5", "space_group": "P4/m", "property": "electric field gradients and quadrupole couplings", "method": {"name": "r²SCAN", "program": "dft", "known_error": "In our tests on 74 crystals, 83 quadrupole couplings of various elements lay typically 10% from the measured ones, and within 25% four times in five, though small ones can be far off."}, "notes": ["The gradients are for atoms at rest. Vzz is the tensor's principal value of largest size. A coupling is the size of eQVzz/h, for the isotope's tabulated quadrupole moment Q (Stone, IAEA, INDC(NDS)-0833, 2021). A site's number counts its element's sites in the structure's order."], "caution": "Some of these results are doubtful; see the notes after them.", "structure": {"cell": {"a": 6.238, "c": 3.966}, "sites": [["Ti", "4j", 0.1258, 0.304, 0], ["Zn", "1b", 0, 0, 0.5], ["Ga", "1c", 0.5, 0.5, 0], ["Ga", "4k", 0.1818, 0.6079, 0.5]], "relaxed_in": "r²SCAN", "starting_structure": "a calculated one, made by putting other elements into a structure from the Materials Project or the Crystallography Open Database and relaxing it with the learned potential PET-OMat"}, "values": {"sites": {"Ti": {"Vzz_1e21_V_per_m2": 2.52, "asymmetry": 0.88, "isotope": "49Ti", "quadrupole_coupling_size_MHz": 15.0, "highest_NQR_line_MHz": 2.95}, "Zn": {"Vzz_1e21_V_per_m2": -5.2, "asymmetry": 0.0, "isotope": "67Zn", "quadrupole_coupling_size_MHz": 15.3, "highest_NQR_line_MHz": 4.6}, "Ga1": {"Vzz_1e21_V_per_m2": 9.46, "asymmetry": 0.0, "Vzz_axis": "along c", "isotope": "69Ga", "quadrupole_coupling_size_MHz": 39.1, "highest_NQR_line_MHz": 19.6}, "Ga2": {"Vzz_1e21_V_per_m2": 7.22, "asymmetry": 0.9, "Vzz_axis": "at right angles to c", "isotope": "69Ga", "quadrupole_coupling_size_MHz": 29.9, "highest_NQR_line_MHz": 16.8}}}, "ground_state": {"method": "r²SCAN", "program": "dft", "energy_above_hull_meV_per_atom": 24, "magnetic_order": "none"}, "notes_on_the_results": {"notes": ["By Löwdin's projections, Ga1's p orbital along the axis of Vzz holds 0.57 electrons, and the two across it 0.78 each on average; Ga2's p orbital along the axis of Vzz holds 0.72 electrons, and the two across it 0.90 each on average. These counts move charge from anions to cations, so they compare only between sites with like neighbours, and to about 0.03 electron. In our tests such counts followed large changes of a gradient, but not always those of about 10%.", "At Ti and Zn, a coarser mesh of k-points may change the gradient by up to a quarter, or by 0.04 × 10²¹ V/m² where it is small.", "Where the asymmetry is near 1, Vzz's sign and axis say little."]}, "run_times": {"this_property": ["r²SCAN single point with electric field gradients, 2 runs (10 atoms): 14 s (1,100 k-points) and 22 s (2,548 k-points) on 16 vCPUs (AMD EPYC).", "r²SCAN single point (10 atoms, 576 k-points): 38 s on 4 vCPUs (AMD EPYC).", "Together these used 12 vCPU-minutes."]}}